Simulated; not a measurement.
{"property": "adsorption energy", "adsorbate": "SiH3(NsBu2)", "adsorbate_name": "(di-sec-butylamino)silane", "adsorbate_formula": "C8H21NSi", "surface": "α-cristobalite SiO₂(101) with 4.9 single silanols per nm²", "series": ["Adsorption of the monoaminosilanes on α-cristobalite SiO₂(101) with 4.9 single silanols per nm², changing the amino group", "Adsorption of SiH3(NsBu2) on the metals, nitrides and oxides that meet in selective deposition, changing the surface"], "definition": "The energy of the slab with one adsorbate, less those of the relaxed clean slab and the free adsorbate, so that a negative one means binding. It has no zero-point, thermal or spin–orbit term.", "method": "Plane-wave PAW DFT, with a dipole correction and Gaussian smearing of 0.01 eV, extrapolated to none. r²SCAN+rVV10 relaxed the slabs at a cutoff of 570 eV with the Γ point. rev-vdW-DF2, RPBE-D3, HSE06-D3 and ωB97M-V are self-consistent single points on those structures, at 510 eV (570 for ωB97M-V). D3 is the dftd3 library's, with zero damping for RPBE and Becke–Johnson damping for HSE06. The free adsorbate is in a box, at Γ, relaxed from a conformer that the learned potential OrbMol chose. The DFT code's cutoffs are the middle of a smooth edge, and its single points have its search for lower electronic states. The slab's runs have no spin, and that with the adsorbate was tested for a magnetic state.", "slab": "The slab was cut from the bulk crystal, with two sheets of tetrahedra. Its lowest layers are held at the bulk's places, and their cut bonds are capped with H. Its top was annealed with the learned potential PET-MAD-S 1.6, and r²SCAN+rVV10 then chose among several forms. Its cell has 64 O, 32 Si and 16 H, and one adsorbate on one side, which is 0.61 per nm².", "search": "The learned potential PET-MAD with D3 and another learned potential proposed poses from 240 starts and 48 further moves. DFT took a few steps in 11 trials, and went on to relax 5. The search was for the whole molecule, and didn't look for its reactions, whose products may lie much lower. One of DFT's starts was a structure from a separate study on the same slab. Whichever whole structure was lowest was relaxed further, with a tolerance of 0.005 eV/Å. Starts were put in contact, so a barrier may lie between the gas and a structure here.", "known_errors": "Against 14 measured energies of small molecules on hydroxylated silica, r²SCAN+rVV10 failed our check. It missed them by 0.51 eV on average (95% of their mean), mostly binding too strongly, and changes between like cases by 0.30 eV (326%). The other methods' errors in the energies were 83% in rev-vdW-DF2, 78% in RPBE-D3, 101% in HSE06-D3 and 93% in ωB97M-V. All but one of those cases set a powder against the best site of a small patch of glass, which has deep hollows and strained Si. They leave out additions across a Si–O bond, by a rule made after the first results. On quartz, the one crystal, r²SCAN+rVV10's error was 5%. None of those adsorbates had Si. In 76 adsorptions of molecules on silicon and, less often, its oxide and nitride, mostly weak ones, the mean differences from our values corrected to CCSD(T) were 8% (0.05 eV) for r²SCAN+rVV10, 10% for rev-vdW-DF2, 12% for ωB97M-V, 15% for RPBE-D3 and 17% for HSE06-D3. In 70 random cases, two searches that were at least as thorough as this one differed by over 0.05 eV in five (by up to 1.2 eV, or about 50%), and in a sixth only one of them found a minimum with the molecule whole. So a lower structure is missed in a few per cent or more. In 25 cases, 1.3 to 2 times the area moved the energy by 0.02 eV on average (1%), and 0.19 at most. In 27 cases on nine crystalline faces, a slab half as thick again moved it by 0.01 eV on average (1%) and 0.08 at most, but on rutile TiO₂(110) the thickness moved it by up to 0.3 eV (12%).", "adsorption_energy_eV": {"r²SCAN+rVV10": -0.85, "rev-vdW-DF2": -0.78, "RPBE-D3": -0.79, "HSE06-D3": -0.9, "ωB97M-V": -0.86}, "agreement": "The 5 functionals agree on the sign. They span 0.12 eV, or 14% of r²SCAN+rVV10's value.", "log10_of_the_desorption_rate_per_s": {"about": "Only an estimate, which takes the binding energy for the barrier. Its prefactor of 1e16 per second is assumed, and could be off by two or three powers of ten. Each 0.1 eV of error in the energy is about another, and r²SCAN+rVV10 mostly binds too strongly, so the true rate is probably higher, and may lie outside the range. A reaction may come first.", "150 °C": {"r²SCAN+rVV10": 6, "range_over_the_functionals": [5, 7]}, "300 °C": {"r²SCAN+rVV10": 9, "range_over_the_functionals": [8, 9]}}, "in_r²SCAN+rVV10": {"geometry": {"about": "A bond here is a distance within 0.4 Å of the sum of two covalent radii, or 0.3 Å with H.", "binding": "No atom of it is within bonding distance of the surface. It accepts 1 hydrogen bond.", "hydrogen_bonds_ang": [{"surface O–H···N": 1.76}], "height_of_its_lowest_C_over_the_outermost_O_ang": 1.45, "its_most_changed_bonds_free_and_adsorbed_ang": {"Si–N": [[1.719, 1.753]], "C–N": [[1.472, 1.495], [1.476, 1.492]]}, "largest_move_in_the_slab_but_for_H_ang": {"O": 0.3}, "shortest_distance_to_its_periodic_images_ang": 5.45}, "parts_of_the_energy_eV": {"straining_the_slab": 0.13, "straining_the_adsorbate": 0.12, "between_its_periodic_images_without_the_slab": 0.0, "joining_the_two_in_those_shapes": -1.1}, "rVV10's_term_within_the_whole_eV": -0.44, "bader_charges_e": {"net_on_the_adsorbate's_atoms": 0.08, "at_its_closest_bonds_before_and_after": {"surface H (which had bonds to 1 O)": [0.62, 0.62], "adsorbate N (which had bonds to 2 C and 1 Si)": [-1.53, -1.5]}}, "dipole_of_the_free_adsorbate_debye": 1.35, "shift_of_the_vacuum_level_on_adsorption_eV": -0.48, "other_relaxed_structures": [{"binding": "No atom of it is within bonding distance of the surface. It accepts 1 hydrogen bond.", "energy_from_the_same_zero_eV": -0.77}, {"binding": "No atom of it is within bonding distance of the surface, and it has no ordinary hydrogen bond.", "energy_from_the_same_zero_eV": -0.58}], "structure": {"about": "In Å, from the slab's nearest atom, with z along the outward normal.", "cell_ang": [[12.857, 0.0, 0.0], [-2.052, 12.692, 0.0], [0.0, 0.0, 29.0]], "adsorbate": ["Si -2.18 -0.55 1.23", "H -3.11 -0.63 2.39", "H -2.50 0.67 0.46", "H -2.35 -1.76 0.39", "C 1.75 2.62 2.45", "C 1.39 1.18 2.08", "C -0.09 0.85 2.32", "C -0.44 0.87 3.80", "N -0.48 -0.42 1.64", "C 0.20 -1.65 2.15", "C -0.69 -2.50 3.05", "C 0.74 -2.45 0.96", "C 1.44 -3.75 1.33", "H 1.67 2.80 3.52", "H 1.10 3.33 1.94", "H 2.78 2.83 2.15", "H 1.62 1.02 1.02", "H 2.02 0.49 2.64", "H -0.68 1.63 1.82", "H -0.25 1.86 4.23", "H 0.16 0.15 4.36", "H -1.50 0.64 3.96", "H 1.06 -1.32 2.74", "H -1.49 -2.99 2.48", "H -1.14 -1.90 3.84", "H -0.10 -3.29 3.53", "H 1.44 -1.80 0.41", "H -0.09 -2.66 0.28", "H 0.74 -4.47 1.74", "H 2.24 -3.58 2.05", "H 1.89 -4.20 0.44"], "nearest_atoms_of_the_slab": ["H 0.00 0.00 0.00", "O 0.20 0.43 -0.89", "O -0.25 -4.11 -1.84", "H 0.17 2.69 -0.49", "O 3.82 0.53 -0.44", "H 3.66 -0.42 -0.43", "O -0.12 3.61 -0.53", "O 0.90 -1.73 -2.35", "O 4.03 -2.81 -0.83", "O -3.98 -0.93 -1.84", "H -2.44 3.42 -0.51", "O -2.79 1.40 -2.42", "O 2.27 -3.90 -2.51", "O -3.35 3.47 -0.83", "Si 0.80 -3.29 -2.77", "O -1.47 -0.81 -2.63", "Si 0.05 -0.35 -2.29", "Si -2.93 -0.16 -2.81", "Si 3.82 -3.52 -2.28", "O -5.56 -2.67 -0.50", "H 4.93 -2.78 -0.50", "H -5.25 -3.58 -0.40", "O 2.59 2.07 -2.24", "Si -1.50 -5.11 -1.92", "Si -3.60 2.79 -2.29", "O -1.84 -5.83 -0.49", "O -2.83 -4.26 -2.27", "Si -5.24 -1.94 -1.92"]}}, "orbital_levels_from_the_vacuum_eV": {"about": "A thin slab's edges differ from a thick crystal's, and may be those of either face. An empty level within 1.2 eV of the vacuum is left out.", "r²SCAN+rVV10": {"clean_slab_over_the_whole_zone": {"highest_filled": -8.31, "lowest_empty": -1.59}, "free_adsorbate": {"highest_filled": -5.19}, "with_the_adsorbate_on_the_mesh": {"highest_filled": -5.87, "shares_of_those_on_the_adsorbate": [0.88]}}, "HSE06": {"clean_slab_over_the_whole_zone": {"highest_filled": -9.17, "lowest_empty": -1.4}, "free_adsorbate": {"highest_filled": -5.87}, "with_the_adsorbate_on_the_mesh": {"highest_filled": -6.53, "shares_of_those_on_the_adsorbate": [0.89]}}}, "runs_below": "They are those on the slab with its adsorbate, and any that ran out of memory. The references' had like inputs, and are left out with their warnings. The first steps were stopped after six on purpose, which the DFT code can call a failure.", "run_times": ["relaxations with a learned potential, and not DFT (143 atoms): 46 s on one shared H100.", "search for poses with the learned potential PET-MAD-S 1.6.0 and D3 (143 atoms): 2,197 s on 16 vCPUs (AMD EPYC).", "r²SCAN+rVV10 first steps from several poses in the DFT code, 3 runs (143 atoms): 139 to 554 s each on 8 vCPUs (AMD EPYC).", "r²SCAN+rVV10 relaxation, 6 runs (143 atoms): 44 to 535 s each on 8 vCPUs (AMD EPYC, AMD EPYC 9755, Intel Xeon).", "r²SCAN+rVV10 single point, 3 runs (143 atoms): 130 to 402 s each on 8 vCPUs (AMD EPYC, AMD EPYC 9755).", "rev-vdW-DF2 and RPBE single points (143 atoms): 67 s on 8 vCPUs (AMD EPYC 9755).", "HSE06 single point (143 atoms): 646 s on 8 vCPUs (AMD EPYC 9755).", "run in the DFT code that needed more memory: 737 s on 8 vCPUs (AMD EPYC 9755).", "ωB97M-V single point (143 atoms): 863 s on 16 vCPUs (AMD EPYC 9755)."]}